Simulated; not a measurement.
{"formula": "ScRuH", "space_group": "Pmma", "property": "optical response and colour of a metal", "method": {"name": "r²SCAN", "program": "dft", "known_error": "In our tests on 21 metals, its reflectance near 633 nm missed the measured one by 4 percentage points in the median, but by 19 to 28 in copper, TiN and AuAl₂, and in an earlier test by 38 in VN."}, "notes": ["The spectrum is that of independent particles, without local fields or spin–orbit coupling. The free electrons' damping isn't calculated, but taken as 0.1 eV. The transitions between bands are smeared by 0.1 eV, and their lifetimes, which would smooth peaks and dips, are left out.", "A reflectance is a flat surface's at normal incidence, and the colour is that of its mirror reflection in daylight. They and ε are means over polarisations. The film is free-standing and has that mean ε, and the sunlight is AM1.5G. The sphere is far smaller than the wavelength, and a value for a range is a mean over photon energy. The dip is the lowest clear local minimum from 390 to 750 nm, and its place is only rough.", "The lowest plasmon is taken as the first energy at which ε₁ rises through zero with an ε₂ under 2, or under 5 if that zero is sharp. The strongest peak of energy loss can lie far higher. Over 8 eV ε₁ often grazes zero, so the plasmon can be many eV wide, and another zero could have counted. Its energy hasn't been tested against measurement."], "structure": {"cell": {"a": 4.643, "b": 3.279, "c": 4.69}, "sites": [["Sc", "2e", 0.25, 0, 0.2569], ["Ru", "2f", 0.25, 0.5, 0.7229], ["H", "2b", 0, 0.5, 0]], "relaxed_in": "r²SCAN", "starting_structure": "a calculated one, made by putting other elements into a structure from the Materials Project or the Crystallography Open Database and relaxing it with the learned potential PET-OMat"}, "values": {"unscreened_plasma_energy_of_free_electrons_eV": 3.15, "least_unscreened_plasma_energy_over_polarisations_eV": 2.68, "polarisation_of_plasmon_and_onset": "along b", "lowest_plasmon_eV": 14.88, "interband_onset_eV": null, "reflectance_percent": {"450 nm": 44, "550 nm": 48, "633 nm": 51, "650 nm": 52}, "permittivity_at_633_nm": {"ε1": 5.6, "ε2": 21}, "dip_in_reflectance": {"wavelength_nm": 460, "reflectance_percent": 44}, "interband_ε2": {"0.5 eV": 7.7, "0.75 eV": 12, "1 eV": 28, "1.25 eV": 18, "1.5 eV": 25, "2 eV": 20, "3 eV": 16, "5 eV": 9.0}, "colour_CIELAB": {"L*": 75, "a*": 2, "b*": 4, "C*": 4}, "sunlight_absorbed_by_an_opaque_piece_percent": 49, "daylight_through_a_10_nm_film_percent": 24, "width_of_hyperbolic_range_eV": 0.0, "absorption_of_a_small_sphere_in_water_um2_per_um3": {"400 to 700 nm": 12, "700 to 1350 nm": 3.6}, "mean_interband_ε2_from_800_to_2500_nm": 18}, "ground_state": {"method": "r²SCAN", "program": "dft", "energy_above_hull_meV_per_atom": 0, "magnetic_order": "none"}, "notes_on_the_results": {"notes": ["The free electrons' plasma energy is 3.15 eV (2.7 along a, 3.9 along b and 2.7 along c). The plasmon is given for light polarised along b, where the crystal conducts best. That polarisation's ε₁ first rises through zero at 0.62 eV, but with an ε₂ of 25 that is too damped to count as a plasmon. The lowest zero that is sharp, or has little loss, is the plasmon at 14.88 eV.", "Up to 8 eV, the mean ε₂ of the transitions between bands has local peaks of 27 at 1.0 eV, 27 at 1.6 eV and 22 at 3.8 eV. For light polarised along b, the ε₂ of the transitions between bands is already over 1 at 0.3 eV, the lowest energy that is looked at, so no onset is given. A clear window, in which it stays under 1 just above the plasmon, is looked for only where the plasmon lies under 5 eV.", "At 633 nm, depending on the polarisation, it reflects 54% along a, 47% along b and 52% along c, a contrast of 8 points by the unrounded values.", "The absorption of a small sphere of it in water has no strong, clear peak between 0.5 and 5 eV, but rises to 56 μm² per μm³ by 5 eV. The sphere's plasmon needs ε₁ near −3.5 and a small ε₂.", "From 1.07 eV to 1.84 eV, ε₁ is negative for one polarisation and positive for another, and that is the widest of several such stretches. But to count as hyperbolic it has to be larger in size than ε₂ in both, and no such range is 0.05 eV wide. Within that stretch it comes nearest at 1.28 eV, where ε is 27 + 11i along a, −7.1 + 28i along b and 25 + 14i along c."]}, "run_times": {"this_property": ["r²SCAN single point with independent-particle optics (6 atoms, 840 k-points, 420-point k-mesh for the optics, 73 bands, k·p interpolation between the k-points): 23 s on 4 vCPUs (AMD EPYC)."]}}